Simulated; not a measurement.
{"kind": "a ferroelectric domain wall in a random alloy", "material": "Ga₀.₈₁₅Sc₀.₁₈₅N", "phase": "wurtzite (P6₃mc), whose non-polar parent has flat hexagonal layers. That phase is assumed, and needn't be the stable one, nor switch in practice", "condition": "on its own relaxed lattice", "wall": "180° wall on (10-10), the zigzag inversion boundary IDB*", "method": "Plane-wave PAW DFT at 0 K, with no applied field and no zero-point energy, in the DFT code, whose builds are named with the runs below. The main method is r²SCAN+rVV10, on whose forces the structures were relaxed. The periodic cell has 216 sites and two walls, and is 25 Å long. It holds one random arrangement (number 1), with the guests spread evenly over the planes, and its lattice is the single domain's, relaxed in the host's shape. The wall's energy is the mean of four walls, from two cells in which the domains have changed places, so that the alloy's local preference for either domain cancels. One wall was then put at four places, 2.8 Å apart, which climbing elastic bands join, with the wall held flat, so that all the rows of atoms in one plane reverse together. A wall that moves row by row meets lower barriers. The learned potential PET-MAD proposed starts and steps. It relaxed 6 shaken copies of each single domain, 11 of each place of the wall and several starting paths for each band, and DFT tried the lowest. A copy of a single domain in which a row had reversed wasn't counted, though in a rich alloy one can be lower. The values in r²SCAN, PBEsol, LDA and HSE06 are single points on the main method's structures, stretched as each one's lattice of the pure host is, which tend to agree better than separate relaxations would. In a rich alloy the pure host's stretch leaves the other methods under stress. The DFT code's energies are on a shifted 2×2×1 k-mesh, at a cutoff of 540 eV (510 in HSE06). Its search for lower electronic states was on for each of those points, which were closed shells, without spin.", "numerical_checks": "One arrangement in a small cell is only a sample. Along one series of AlScN the wall's energy strayed from a smooth trend by up to about 20%. Barriers hold only for the cell that is named, since in AlN eight lone defects' effects on one changed by 100% of their mean size, on average, in a cell of twice the area.", "series": ["The 180° wall on (10-10), the zigzag inversion boundary IDB*, in GaN alloyed with Sc, in arrangement 1, changing the share of its Ga that is replaced", "The 180° wall on (10-10), the zigzag inversion boundary IDB*, in GaN with about 19% of its Ga replaced, in arrangement 1, changing the guests"], "lab_check": "No measured barrier or binding energy was found, nor any directly measured wall energy, so those are unchecked. The main method met five of six marks on walls' structure and gap, which were set beforehand. At GaN's (10-10) wall one domain's Ga layers lie 7.5 pm along c from the other's N layers, against a measured 8 ± 1 (7% less), and the wall expands by 4.7 pm, against 0 ± 4, which is the miss (1.7% of the planes' spacing; Labat et al., doi:10.1021/acsnano.5b03857). That plane is lower than (11-20), as is seen. The gap there is unchanged within 0.4%, where luminescence suggests a fall of 0.55% (arXiv:1607.04036). That met its mark only barely, so small changes of a gap shouldn't be trusted. In GaN with 31% Sc, the steps between facing columns are 2% larger for the metals, and 15% smaller for N, than those imaged in a film that its authors modelled at that share (arXiv:2312.08645).", "wall_energy_mJ_per_m2": {"r²SCAN+rVV10": 257, "r²SCAN": 242, "PBEsol": 236, "LDA": 256, "HSE06": 232}, "mean_barrier_of_the_three_steps_in_both_directions_mJ_per_m2": {"r²SCAN+rVV10": 434, "r²SCAN": 430, "PBEsol": 407, "LDA": 433, "HSE06": 431}, "agreement": "The methods agree on the sign of the wall's energy, and span 10% of the largest value. The methods agree on the sign of the mean barrier to one step of the wall, and span 6% of the largest value.", "frame": "The wall lies in the xy plane, with the domain A above it and B below, and a step moves it upwards, so that B grows. From the non-polar parent, A's cations are shifted against its anions towards +x, and B's towards −x, and at a 90° wall both towards +z as well. A row is a line of atoms along x.", "steps": [{"band": 1, "cations_in_the_rows_that_reverse": {"Ga": 10, "Sc": 2}, "barrier_upwards_and_downwards_eV": {"r²SCAN+rVV10": [2.603, 2.75], "r²SCAN": [2.586, 2.73], "PBEsol": [2.466, 2.597], "LDA": [2.578, 2.711], "HSE06": [2.585, 2.727]}}, {"band": 2, "cations_in_the_rows_that_reverse": {"Ga": 9, "Sc": 3}, "barrier_upwards_and_downwards_eV": {"r²SCAN+rVV10": [2.534, 2.512], "r²SCAN": [2.525, 2.503], "PBEsol": [2.384, 2.361], "LDA": [2.477, 2.453], "HSE06": [2.529, 2.509]}}, {"band": 3, "cations_in_the_rows_that_reverse": {"Ga": 10, "Sc": 2}, "barrier_upwards_and_downwards_eV": {"r²SCAN+rVV10": [3.061, 2.989], "r²SCAN": [3.044, 2.975], "PBEsol": [2.869, 2.803], "LDA": [3.006, 2.943], "HSE06": [3.048, 2.977]}}], "in_r²SCAN+rVV10": {"lattice_Å": {"a": 3.242, "c": 5.199}, "shift_between_the_domains_as_a_share_of_the_pure_host's": 0.971, "wall's_area_in_the_cell_Å2": 101.1, "pure_host's_wall_energy_mJ_per_m2": 343, "bonds_and_charges": {"about": "An ion's neighbours are the counter-ions within 1.27 times the mean of its three shortest bonds.", "in_a_single_domain": {"Ga": {"ions_by_number_of_neighbours": {"4": 88}, "shortest_mean_longest_bond_Å": [1.911, 1.953, 2.003], "least_and_most_Bader_charge": [1.63, 1.67]}, "N": {"least_and_most_Bader_charge": [-1.78, -1.65]}, "Sc": {"ions_by_number_of_neighbours": {"4": 20}, "shortest_mean_longest_bond_Å": [2.027, 2.071, 2.123], "least_and_most_Bader_charge": [1.89, 1.92]}}, "within_2.9_Å_of_the_walls": {"Ga": {"ions_by_number_of_neighbours": {"4": 38}, "shortest_mean_longest_bond_Å": [1.9, 1.948, 2.051], "least_and_most_Bader_charge": [1.63, 1.68]}, "N": {"least_and_most_Bader_charge": [-1.76, -1.65]}, "Sc": {"ions_by_number_of_neighbours": {"4": 10}, "shortest_mean_longest_bond_Å": [2.03, 2.073, 2.171], "least_and_most_Bader_charge": [1.89, 1.92]}}}}, "gap_on_the_k-mesh,_which_misses_Γ,_in_a_single_domain_and_with_the_walls_eV": {"r²SCAN+rVV10": [3.51, 3.42], "HSE06": [4.32, 4.23]}, "structure_in_r²SCAN+rVV10": {"about": "The atoms within 2.9 Å of the plane where the domains were joined, in Å.", "cell": [[10.398, 0.0, 0.0], [0.0, 9.725, 0.0], [0.021, 1.611, 25.355]], "atoms": ["Ga -0.386 6.415 -1.891", "N 2.879 6.462 -1.784", "Ga -0.386 0.007 -1.953", "N 2.758 -0.033 -1.859", "Ga -0.373 3.278 -1.925", "N 2.870 3.256 -1.881", "Ga 4.831 6.450 -1.818", "N 8.078 6.335 -1.946", "Sc 4.853 0.022 -1.824", "N 8.061 0.089 -1.936", "Ga 4.823 3.260 -1.867", "N 8.083 3.258 -1.919", "Ga 2.175 8.067 -0.987", "N 0.124 8.089 -0.977", "Ga 2.183 1.642 -1.040", "N 0.218 1.630 -1.140", "Ga 2.275 4.842 -0.935", "N 0.285 4.845 -0.957", "Sc 7.598 8.078 -0.945", "N 5.492 8.020 -0.915", "Ga 7.490 1.675 -1.011", "N 5.518 1.737 -0.903", "Ga 7.397 4.799 -1.021", "N 5.416 4.843 -0.962", "Ga 0.318 8.059 1.013", "N 2.291 8.022 0.927", "Sc 0.164 1.644 0.930", "N 2.273 1.696 0.891", "Ga 0.380 4.876 1.025", "N 2.365 4.845 1.019", "Ga 5.577 8.095 1.031", "N 7.543 8.163 1.109", "Ga 5.627 1.651 1.023", "N 7.676 1.621 0.956", "Ga 5.500 4.823 0.991", "N 7.465 4.743 0.905", "Sc 2.902 9.737 1.874", "N -0.251 9.626 1.987", "Ga 2.954 3.208 1.860", "N -0.318 3.361 1.967", "Ga 2.968 6.482 1.859", "N -0.210 6.465 1.923", "Ga 8.180 9.748 1.940", "N 4.991 9.749 1.875", "Ga 8.148 3.257 1.889", "N 4.920 3.219 1.926", "Sc 8.123 6.394 1.916", "N 4.941 6.467 1.911"]}, "run_times": ["r²SCAN+rVV10 relaxation of the unit cell, with starts or steps proposed by the learned potential PET-MAD, and its Berry phases (4 atoms): 25 s on 8 vCPUs (AMD EPYC).", "r²SCAN+rVV10 relaxations and elastic bands of a clean wall in the DFT code, with starts or steps proposed by the learned potential PET-MAD (36 atoms): 317 s on 8 vCPUs (AMD EPYC).", "r²SCAN+rVV10 single points, with a search for lower electronic states (36 atoms): 57 s on 8 vCPUs (AMD EPYC).", "r²SCAN+rVV10 relaxations of the alloy's two single domains, in the DFT code, with starts or steps proposed by the learned potential PET-MAD (216 atoms): 274 s on 16 vCPUs (AMD EPYC).", "r²SCAN+rVV10 relaxations of the alloy with the wall at one place, in the DFT code, with starts or steps proposed by the learned potential PET-MAD, 5 runs (216 atoms): 158 to 272 s each on 16 vCPUs (AMD EPYC).", "r²SCAN+rVV10 elastic bands of one step of the wall, in the DFT code, with starts or steps proposed by the learned potential PET-MAD, 3 runs (216 atoms): 1,222 to 3,252 s each on 16 vCPUs (AMD EPYC).", "r²SCAN+rVV10 single points, with a search for lower electronic states (216 atoms): 1,504 s on 16 vCPUs (AMD EPYC).", "r²SCAN relaxation of the unit cell, with starts or steps proposed by the learned potential PET-MAD, and its Berry phases (4 atoms): 25 s on 8 vCPUs (AMD EPYC).", "r²SCAN single points, with a search for lower electronic states (216 atoms): 1,648 s on 16 vCPUs (AMD EPYC).", "PBEsol relaxation of the unit cell, with starts or steps proposed by the learned potential PET-MAD, and its Berry phases (4 atoms): 22 s on 8 vCPUs (AMD EPYC).", "PBEsol single points, with a search for lower electronic states (216 atoms): 438 s on 16 vCPUs (AMD EPYC).", "LDA relaxation of the unit cell, with starts or steps proposed by the learned potential PET-MAD, and its Berry phases (4 atoms): 28 s on 8 vCPUs (AMD EPYC).", "LDA single points, with a search for lower electronic states (216 atoms): 631 s on 16 vCPUs (AMD EPYC).", "HSE06 relaxation of the unit cell, with starts or steps proposed by the learned potential PET-MAD (4 atoms): 28 s on 8 vCPUs (AMD EPYC).", "HSE06 single points, with a search for lower electronic states (216 atoms): 229 s on one H200."]}